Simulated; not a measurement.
{"step": "SiHCl3* → SiCl3* + H*", "covered_by": "Co*, 6 in the cell, or 5.4 a nm²", "face": "CoSi₂(111)", "about": "Part of a network of reactions for the thermal atomic layer deposition of CoSi2 on itself. The slab was cut from the crystal at rev-vdW-DF2's lattice (a = 5.349 Å), and is 10.7 Å thick, with its lowest 50% of atoms held and Si outermost. In rev-vdW-DF2 it had the lowest surface energy of 18 endings of 9 low-index faces that aren't polar, each in its smallest cell, at chemical potentials midway between those of the film's equilibria with its two neighbouring solids. In rev-vdW-DF2's tests of this slab with Cl, CO and an adatom, a finer k-mesh than the energies' moved an energy of adsorption by up to 0.02 eV (1.6%), a wider cell (where the site was the same) by 0.01 eV (1.2%), and more held layers by 0.09 eV (7.5%), where the percentages are of those energies' mean size.", "method": "Plane-wave PAW DFT in our DFT code. rev-vdW-DF2 made the structures and vibrations, from starts that learned potentials proposed, and r²SCAN+rVV10, optB88-vdW and RPBE are single points on those structures. optB88-vdW is close kin to rev-vdW-DF2, so their agreement shows little. RPBE has no dispersion, so it binds large fragments too weakly, to the slab and to each other. A star marks what is adsorbed. Energies are electronic, with no zero-point energy unless they say so. PET-MAD ran with D3 dispersion. The slab is Co36Si72, with its lowest 54 atoms held, in a cell of 1.12 nm² by 30 Å, with a dipole correction. Its k-mesh is 2×2 shifted for structures and 3×3 shifted for energies, which are extrapolated from a Gaussian smearing of 0.2 eV. Each energy had a search for lower electronic states. rev-vdW-DF2's also tested for a magnet, and the other methods have spin only where it found one. But r²SCAN+rVV10, which favours magnets, was tried with spin on this layer in any case. In a bond or a structure the slab's atoms are marked (s) and the layer's (l), and z is from the slab's highest atom under the layer alone. Atoms count as bonded within 1.22 times the sum of their covalent radii plus 0.1 Å, and hollows of different stacking aren't told apart. Wavenumbers are with the slab held still, so by the reduced mass the stretch of a bond to one of its atoms is too low, by up to about half where that atom is much the lighter. The layer is held still too, so the stretch of a heavy atom's bond to one of its light atoms can be several times too low. The layer serves as the surface. Its atoms stay near their places in the lowest arrangement found in which all touch the slab, and none of the slab's moves by over about 1.8 Å. Each energy is taken against that layer alone. Whatever the equation names is added to the whole layer. Whether such a layer would form, or last at a process's temperature, isn't tested here. Each reactant and product is at its lowest found, in a cell of its own with the whole layer. But SiHCl3* was sought by landing the free molecule, so a lower form may lie behind a barrier. A path may pass through such a form, and the values still count from the given one.", "the_layer_alone_in_rev-vdW-DF2": {"copies_by_their_bonds": {"Co to 3 Co and 4 Si": 6}}, "search": "The learned potential PET-MAD began 36 scans and 80 guesses with the bonds half made, and refined the lowest. DFT tried 2 of its lowest paths, and a lower one may exist. Moves between sites are taken to be faster than the step.", "known_errors": ["Against 15 barriers of small molecules on Ru, Rh, Ir and NiAl, derived from measurements (three are those of functionals that match molecular beams, one of them RPBE), the mean absolute error was 0.41 eV (46% of the mean size) in rev-vdW-DF2, 0.50 (55%) in r²SCAN+rVV10, 0.35 (39%) in optB88-vdW and 0.16 (18%) in RPBE. On average rev-vdW-DF2 put the 7 from the gas 0.56 eV (77%) too low, the 5 splittings on the surface 0.29 eV (31%) too low and the 3 recombinations 0.28 eV (22%) too high. In rev-vdW-DF2, 29 differences between them of over 0.2 eV (0.87 on average) were 58% off, and 86% had the right sign. So rev-vdW-DF2 missed our pass mark (0.2 eV and 25%, with differences under 50% off and 85% right in sign). RPBE met it. Trends between faces are barely tested. No measured case had a halogen, a precursor or a large ligand, or was on Mo or a silicide.", "That check is of clean faces. Among spectators only two values were checked, water's binding among O on Ru and CO's barrier to burning among O on Rh (with 0.44 of a layer, against the measured 0.5), and the mean absolute error was 0.18 eV (20% of the mean size) in rev-vdW-DF2, 0.33 (37%) in r²SCAN+rVV10, 0.18 (21%) in optB88-vdW and 0.27 (30%) in RPBE. These are too few for a pass.", "A lower arrangement may exist. A fragment that is no step's reactant has seldom had such a start.", "Of 161 random states and tops on covered faces, a search twice as long from another seed found one lower by over 0.1 eV for 29 (18%), by 1.12 eV at most, and only a higher one for 25. It found one for 1 of the 2 that had none.", "In 14 random cases with no spin in the narrower cells, VASP's r²SCAN+rVV10 gave the saddles' heights over their two ends within 0.008 eV of this program's on average (1.0% of their mean size), and 0.04 eV at worst."], "outcome": "On the lowest proposed path DFT couldn't converge this step's saddle, so the barrier is only an estimate, which may be too high or too low. The top is no stationary point: DFT relaxed it with its reacting coordinates held where PET-MAD's path was highest, and with springs on any other bond within the adsorbate that was about to part. ", "in_rev-vdW-DF2": {"apart": {"SiHCl3*": "Cl to 1 Co (×3)", "H*": "H to 1 Co and 1 Si"}, "at_the_top": {"bonds_to_the_slab_Å": {"Cl1–Co(l)": [2.32], "Si2–Co(l)": [2.25], "Cl4–Co(l)": [2.23], "Cl5–Co(l)": [2.3]}, "own_bonds_Å": {"Cl1–Si2": 2.19, "Si2–H3": 1.74, "Si2–Cl4": 2.26, "Si2–Cl5": 2.5}, "bader_charge_e": -0.58, "bader_charges_e": {"Cl1": -0.66, "Si2": 1.68, "H3": -0.43, "Cl4": -0.64, "Cl5": -0.53}, "work_function_eV": {"the_layer_alone": 4.79, "with_it": 5.19}, "wavenumbers_cm-1": "42 65 70 112 133 180 184 231 232 264 325 371 776 951 1095", "structure_Å": "Cl1 0.00 0.00 2.61; Si2 0.38 2.14 2.30; H3 0.69 2.91 3.82; Cl4 -1.81 2.65 2.53; Cl5 2.86 1.78 2.35; Co(l) -0.13 -0.66 0.39; Co(l) 1.69 2.48 0.50; Co(l) -2.05 2.57 0.31"}}, "notes": ["SiHCl3* is bound differently on the clean face (no bond to the slab), so the two faces' values are of unlike states.", "SiHCl3* is taken as it lands from the gas, with no full bond from its Si to the slab. A form with one may be much lower, and may be the one in which it lands on another face.", "The two faces' tops are bound in unlike ways, so their difference includes a change of path.", "Where a top lies below the reactants or the products, the barrier is only the rise to the higher of those.", "In RPBE the reactant lies above the free molecule at this structure, so barriers and rates from that state mean little there."], "doubts": ["Some of these results are doubtful; see the notes after them."], "notes_on_the_results": {"doubts": ["SiHCl3* has a moment in r²SCAN+rVV10 that differs from rev-vdW-DF2's by over 2 μB, so that energy may include the slab's own magnetism.", "On PET-MAD 49 of 112 starts of SiHCl3* broke up, so it may split as it lands. Its state is only the lowest that stayed whole.", "H* has a moment in r²SCAN+rVV10 that differs from rev-vdW-DF2's by over 2 μB, so that energy may include the slab's own magnetism.", "The top has a moment in r²SCAN+rVV10 that differs from rev-vdW-DF2's by over 2 μB, so that energy may include the slab's own magnetism.", "The layer alone has a moment in r²SCAN+rVV10 that differs from rev-vdW-DF2's by over 2 μB, so that energy may include the slab's own magnetism.", "Another path has a saddle in rev-vdW-DF2, at +0.93 eV from this top."]}, "run_times": ["a search for a fragment's layers with the learned potential PET-MAD (134 atoms): 1,951 s on 16 vCPUs (AMD EPYC).", "anneals by molecular dynamics, and relaxations with a learned potential, and not DFT (114 atoms): 98 s on one shared H100.", "relaxations with a learned potential, and not DFT (114 atoms): 1 s on one shared H100.", "rev-vdW-DF2 relaxation of a slab in our DFT code, 5 runs (114 atoms): 121 to 277 s each on 16 vCPUs (AMD EPYC, Intel Xeon).", "rev-vdW-DF2 single point on a slab in our DFT code, with a search for lower electronic states, 3 runs (114 atoms): 42 to 898 s each on 16 vCPUs (AMD EPYC, Intel Xeon).", "a search for a fragment's poses with the learned potential PET-MAD (119 atoms): 1,264 s on 16 vCPUs (Intel Xeon).", "a search for a step's saddles with the learned potential PET-MAD (119 atoms): 6,249 s on 16 vCPUs (Intel Xeon).", "rev-vdW-DF2 search for a saddle and its ends in our DFT code, with the learned potential PET-MAD choosing the steps (119 atoms): 26,921 s on 16 vCPUs (Intel Xeon).", "r²SCAN+rVV10 single point on a slab in our DFT code, with a search for lower electronic states, 2 runs (114 to 119 atoms): 181 to 277 s each on 16 vCPUs (AMD EPYC, Intel Xeon).", "optB88-vdW single point on a slab in our DFT code, with a search for lower electronic states, 2 runs (114 to 119 atoms): 112 to 183 s each on 16 vCPUs (Intel Xeon).", "RPBE single point on a slab in our DFT code, with a search for lower electronic states, 2 runs (114 to 119 atoms): 46 to 69 s each on 16 vCPUs (AMD EPYC, Intel Xeon).", "r²SCAN+rVV10 single point on a slab in our DFT code, with a search for lower electronic states, 2 runs (114 to 119 atoms): 613 to 1,193 s each on 32 vCPUs (Intel Xeon).", "rev-vdW-DF2 single point on a slab in our DFT code, with a search for lower electronic states (119 atoms): 482 s on 32 vCPUs (Intel Xeon).", "rev-vdW-DF2 force constants of an adsorbate by finite differences in our DFT code (119 atoms): 2,701 s on 16 vCPUs (Intel Xeon)."]}